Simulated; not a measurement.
{"formula": "CaSc3Ga4", "space_group": "P4/mmm", "property": "Bader charges", "method": {"name": "r²SCAN, with Bader's analysis of the density", "program": "our DFT code", "known_error": "In our tests on over 100 crystals, our DFT code's and VASP's mean charges of an element differed by 0.01 e in the median, and by about 0.3 e at most, in perchlorates, where our DFT code's match a calculation with all the electrons."}, "notes": ["A Bader charge is not an oxidation state: in a salt it's usually smaller, and in an alloy it also counts how the atoms share the space.", "Our own script averages the atoms' charges, and gives any maximum of the density on a bond between two like atoms of a non-metal or metalloid to those atoms.", "Electrons between the atoms, as in an electride, count as an atom's unless the density has a maximum there."], "values": {"mean_charges_e": {"Ca": 1.24, "Sc": 1.39, "Ga": -1.36}, "mean_basin_volumes_Å3": {"Ca": 13.2, "Sc": 12.7, "Ga": 26.7}}, "structure": {"cell": {"a": 4.824, "c": 6.801}, "sites": [["Ca", "1a", 0, 0, 0], ["Sc", "1b", 0, 0, 0.5], ["Sc", "1c", 0.5, 0.5, 0], ["Sc", "1d", 0.5, 0.5, 0.5], ["Ga", "4i", 0, 0.5, 0.263]], "relaxed_in": "r²SCAN", "starting_structure": "a calculated one from the Alexandria database"}, "ground_state": {"method": "r²SCAN", "program": "our DFT code", "energy_above_hull_meV_per_atom": 84, "magnetic_order": "none"}, "run_times": {"this_property": ["Our DFT code, r²SCAN single point with Bader charges (8 atoms, 500 k-points): 13 s on 4 vCPUs (AMD EPYC)."]}}